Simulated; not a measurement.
{"formula": "TiAu2", "space_group": "I4/mmm", "property": "relaxed structure and ground state", "method": {"name": "r²SCAN", "program": "dft", "spin_orbit_shift_from": {"band gap": "r²SCAN+SOC", "formation energy": "r²SCAN+SOC"}, "in_general": "The crystal is relaxed with density functional theory in a plane-wave PAW code, using r²SCAN, a meta-GGA functional, with spin. DFT starts from a learned potential's guess (PET-MAD or PET-OMat) where that lies near the starting structure, and from the starting structure too where the guess goes far. A few collinear magnetic orders are tried wherever a moment survives, and the relaxation keeps the starting symmetry unless such an order lowers it. All this is at 0 K, for perfectly ordered crystals, without zero-point energy, spin–orbit coupling, a Hubbard U or long-range dispersion forces."}, "values": {"volume_Å3_per_atom": 16.87, "density_g_per_cm3": 14.49, "formation_energy_eV_per_atom": -0.484, "cohesive_energy_eV_per_atom": 4.33, "band_gap_eV": 0.0, "formation_energy_with_spin_orbit_eV_per_atom": -0.516, "band_gap_with_spin_orbit_eV": 0.0, "magnetic_order": "antiferromagnetic", "net_spin_moment_μB_per_formula_unit": 0.0, "largest_atomic_spin_moment_μB": 0.65}, "structure": {"cell": {"a": 3.434, "c": 8.586}, "sites": [["Ti", "2a", 0, 0, 0], ["Au", "4e", 0, 0, 0.3356]], "relaxed_in": "r²SCAN", "starting_structure": "a calculated one from the Materials Project", "before_relaxation": {"space_group": "I4/mmm", "cell": {"a": 3.437, "c": 8.579}, "sites": [["Ti", "2a", 0, 0, 0], ["Au", "4e", 0, 0, 0.3356]]}}, "notes_on_the_results": {"notes": ["Relaxed TiAu₂: space group I4/mmm, 3 atoms in the primitive cell, 16.87 Å³ per atom, 14.49 g/cm³", "Neighbours: Ti has 10 Au (8 at 2.81 and 2 at 2.88 Å) and 4 Ti at 3.43 Å. Au has 5 Ti (4 at 2.81 and 1 at 2.88 Å) and 5 Au (1 at 2.82 and 4 at 2.84 Å).", "Formation energy: −0.484 eV per atom, from ω-Ti (space group P6/mmm, lower in r²SCAN than its usual form) and fcc Au (space group Fm-3m).", "Magnetism: antiferromagnetic, with no net moment. Spins are parallel out to 4.86 Å, and opposed in all of the Ti–Ti pairs at 4.93 Å and in none at 6.87 Å. The spins form alternating (001) layers, 4.3 Å apart. The moments within atomic spheres, whose radii are about 0.4 of each atom's shortest bond and so grow with it, are Ti ±0.65 μB.", "This is the lowest state found from six collinear starts. On the structure relaxed from parallel spins, rougher runs with fewer k-points give the states these energies in meV per Ti, by the share of Ti–Ti pairs that are opposed: this order (none at 3.43 Å and all at 4.93 Å), −19.2; parallel (0.5 μB on Ti), 0; half at 3.43 Å and half at 4.93 Å, +15.6; half at 3.43 Å and 1/4 at 4.93 Å (0.5 μB on Ti), +19.8. With the full k-points, and relaxed only where that promised a gain, this state lies 18.0 meV per Ti below parallel spins. This order promised next to none, so its structure is the one to which the parallel start relaxed. The list leaves out the state without moments, which lies at +51.", "Band gap (r²SCAN): none, so it is a metal. The density of states at the Fermi level, averaged over about 0.1 eV, is 0.41 per eV per atom.", "In r²SCAN it is a metal with spin–orbit coupling and without it. The coupling raises the density of states at the Fermi level by 0.03 per eV per atom, to 0.44.", "Spin moments in μB with the coupling (and without it, on the same k-mesh), started from the ground state's own along c: Ti 0.62 (0.66). Orbital moments aren't counted.", "In r²SCAN the coupling lowers the formation energy by 0.032 eV per atom, to −0.516."]}, "run_times": {"this_calculation": ["r²SCAN single point, 6 runs: from 3 s (3 atoms, 200 k-points, spin-polarised) to 9 s (6 atoms, 300 k-points, spin-polarised, light settings) on 4 vCPUs (AMD EPYC), summing to 30 s.", "r²SCAN single point, 2 runs (spin-polarised): 11 s (12 atoms, 256 k-points, light settings) and 12 s (6 atoms, 2,000 k-points) on 16 vCPUs.", "r²SCAN relaxation (3 atoms, 864 k-points, spin-polarised, 6 steps): 8 s on 4 vCPUs (AMD EPYC).", "r²SCAN relaxation (3 atoms, 4,000 k-points, spin-polarised, 6 steps): 19 s on 16 vCPUs (Intel Xeon).", "r²SCAN single point (6 atoms, 300 k-points, spin-polarised, light settings): 15 s on 4 vCPUs (AMD EPYC).", "r²SCAN single point with band energies (6 atoms, 2,000 k-points, bands at 205 k-points, spin-polarised): 10 s on 16 vCPUs (AMD EPYC).", "r²SCAN single point with density of states (6 atoms, 216 k-points, 1,728-point k-mesh for the density of states, spin-polarised): 11 s on 4 vCPUs (AMD EPYC).", "r²SCAN+SOC single point with density of states (6 atoms, 216 k-points, 1,728-point k-mesh for the density of states): 32 s on 16 vCPUs (AMD EPYC).", "Together these used 27 vCPU-minutes."]}}